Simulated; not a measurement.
{"formula": "CaCl2", "space_group": "Pnnm", "property": "the cohesive energy, and the share of it that comes from correlation", "method": {"name": "AFQMC on cohesion, starting from the crystal as relaxed in r²SCAN+rVV10", "program": "Our DFT code; VASP 6.6.1", "as_run": ["Our DFT code calculated the energy by auxiliary-field quantum Monte Carlo (AFQMC) for the structure that r²SCAN+rVV10 relaxed, in a supercell of 12 atoms at one k-point, with a basis made from PBEsol's orbitals. VASP carried it to the infinite crystal by the random-phase approximation (RPA) on Hartree–Fock orbitals."], "by_quantity": ["cohesive energy: AFQMC"], "in_general": "Auxiliary-field quantum Monte Carlo (AFQMC), without a constraint, in a supercell of up to 168 electrons, carried to the infinite crystal by Hartree–Fock and the random-phase approximation (RPA). It leaves out vibrations and spin–orbit coupling. Our DFT code does the random walk, with harder atomic datasets than a ground state's, at their own cutoff. VASP gives Hartree–Fock and the RPA. Our own scripts choose the supercells, extrapolate in the basis and the k-mesh, and add the parts.", "caveats": ["The error is judged from tests against measurements, the walk's noise and the supercell's shape."]}, "notes": ["Our DFT code calculated the energy by auxiliary-field quantum Monte Carlo (AFQMC) for the structure that r²SCAN+rVV10 relaxed, in a supercell of 12 atoms at one k-point, with a basis made from PBEsol's orbitals. VASP carried it to the infinite crystal by the random-phase approximation (RPA) on Hartree–Fock orbitals.", "The error is judged from tests against measurements, the walk's noise and the supercell's shape. Much of it cancels between two forms of one formula, whose corrections have differed by about 0.02 eV per atom in our runs. The walk had 286 orbitals, and was carried to a complete basis by walking with more for each electron in a cell of 6 atoms. The last part of that way is by a rule that we fitted on smaller crystals and free atoms. It adds 0.56 eV per atom to the crystal's energy, which the free atoms' calculated part largely cancels."], "caution": "Some of these results are doubtful; see the notes after them.", "structure": {"cell": {"a": 6.16, "b": 6.463, "c": 4.124}, "sites": [["Ca", "2a", 0, 0, 0], ["Cl", "4g", 0.2628, 0.3402, 0]], "relaxed_in": "r²SCAN+rVV10", "starting_structure": "a measured one from the Crystallography Open Database"}, "values": {"cohesive_energy_by_AFQMC_in_eV_per_atom": 4.28, "correction_by_AFQMC_to_the_cohesive_energy_in_eV_per_atom": -0.13, "share_of_the_cohesive_energy_that_comes_from_correlation_in_%": 21}, "notes_on_the_results": {"notes": ["Cohesive energy by AFQMC: 4.28 ± 0.09 eV per atom, from free atoms that are calculated in the same way, without zero-point motion.", "r²SCAN+rVV10 itself gives 4.41 eV per atom, so the correction by AFQMC is −0.13 ± 0.09.", "That correction is under twice its error, so it doesn't quite settle whether the two methods disagree.", "On the same structure, Hartree–Fock gives 3.38 eV per atom, and with the RPA's correlation on its orbitals it gives 4.14. The walk adds 0.14 to that, since the RPA overstates the free atoms' correlation more than the crystal's. So correlation gives 21 ± 2% of the cohesive energy."], "on_the_method": {"uncertainty_of_the_calculation": {"cohesive energy": "0.09 eV per atom"}}}, "run_times": {"this_calculation": ["Our DFT code, PBEsol ground state (6 atoms, 12 k-points): 1 s on 4 vCPUs (AMD EPYC).", "Our DFT code, free-projection AFQMC energy with its PBEsol orbitals, 2 runs (1 k-point): 11 min (6 atoms, 44 correlated electrons, 264 orbitals, statistical error of 1.2 meV per atom) and 17 min (12 atoms, 88 correlated electrons, 286 orbitals, statistical error of 0.8 meV per atom) on 32 vCPUs.", "Our DFT code, free-projection AFQMC energy with its PBEsol orbitals (6 atoms, 1 k-point, 44 correlated electrons, 143 orbitals, statistical error of 1.0 meV per atom): 5.4 min on 16 vCPUs (Intel Xeon)."]}}